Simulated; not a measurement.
{"formula": "ZnBeS2", "space_group": "I-42d", "property": "quasiparticle band gap", "method": {"name": "G₀W₀ from r²SCAN, without phonons or spin–orbit coupling, but for the values that name the coupling", "program": "dft", "known_error": "In our tests on 44 semiconductors without heavy atoms, none an oxide, G₀W₀ from r²SCAN missed the measured band gap by 0.15 eV on average, and was more often too wide."}, "notes": ["For the gap with spin–orbit coupling, each band edge is moved as the coupling moves it in r²SCAN.", "Excitons absorb light below this gap: by some tens of meV in a covalent semiconductor, by up to several tenths of an eV in an oxide, and by 1 to 4 eV where molecular ions or separate groups, such as NO₂⁻ or VO₄³⁻, hold them.", "The DFT code gives the quasiparticle levels, and our own scripts extrapolate them in plane waves and k-points and interpolate them onto a denser mesh of k-points."], "values": {"band_gap_eV": 4.72, "gap_type": "direct", "valence_top_at": "Γ", "conduction_bottom_at": "Γ", "least_direct_gap_eV": 4.72, "numerical_error_eV": 0.06, "quasiparticle_weight_at_valence_top": 0.79, "quasiparticle_weight_at_conduction_bottom": 0.83, "gap_between_the_same_states_in_r²SCAN_eV": 3.56, "gap_between_the_same_states_with_bare_exchange_eV": 10.3, "band_gap_with_spin_orbit_eV": 4.71, "least_direct_gap_with_spin_orbit_eV": 4.71}, "structure": {"cell": {"a": 5.152, "c": 10.127}, "sites": [["Zn", "4a", 0, 0, 0], ["Be", "4b", 0, 0, 0.5], ["S", "8d", 0.284, 0.25, 0.125]], "relaxed_in": "r²SCAN", "starting_structure": "a calculated one from the Alexandria database"}, "ground_state": {"method": "r²SCAN", "program": "dft", "energy_above_hull_meV_per_atom": 13, "band_gap_eV": 3.56, "magnetic_order": "none"}, "notes_on_the_results": {"notes": ["On 64 k-points, with the screening and the empty bands cut off at 100 eV, G₀W₀'s gap is an unconverged 4.46 eV. Extrapolating the mesh, from 32 and 64 points, changes that by 0.00 eV. Extrapolating the basis, by runs with harder PAW files and cutoffs of up to 260 eV on a coarser mesh, and by a remainder that is fitted to higher cutoffs in small cells, changes it by +0.26 eV. The numerical error is about ±0.06 eV, mostly from the basis.", "Spin–orbit coupling changes r²SCAN's gap by under 0.02 eV."]}, "run_times": {"this_property": ["G₀W₀@r²SCAN quasiparticle energies with their ground state, 7 runs (8 atoms): from 6 s (2×2×2 k-mesh, 331 bands, 100 eV screening cutoff) to 44 s (2×2×2 k-mesh, 1,315 bands, 260 eV screening cutoff) on 4 vCPUs (AMD EPYC), summing to 2.4 min.", "r²SCAN single point with band energies, 2 runs (8 atoms, 75 k-points): 4 s (bands at 3 k-points) and 5 s (bands at 6 k-points) on 4 vCPUs (AMD EPYC).", "r²SCAN+SOC single point with band energies (8 atoms, 75 k-points, with a search for the band edges over many further k-points): 6 s on 16 vCPUs (AMD EPYC).", "Together these used 12 vCPU-minutes."]}}